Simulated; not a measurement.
{"formula": "Sr2MgAu2", "space_group": "Immm", "property": "Bader charges", "method": {"name": "r²SCAN, with Bader's analysis of the density", "program": "our DFT code", "known_error": "In our tests on over 100 crystals, our DFT code's and VASP's mean charges of an element differed by 0.01 e in the median, and by about 0.3 e at most, in perchlorates, where our DFT code's match a calculation with all the electrons."}, "notes": ["A Bader charge is not an oxidation state: in a salt it's usually smaller, and in an alloy it also counts how the atoms share the space.", "Our own script averages the atoms' charges, and gives any maximum of the density on a bond between two like atoms of a non-metal or metalloid to those atoms.", "Electrons between the atoms, as in an electride, count as an atom's unless the density has a maximum there.", "The values leave out spin–orbit coupling."], "structure": {"cell": {"a": 4.389, "b": 6.703, "c": 9.448}, "sites": [["Sr", "4i", 0, 0, 0.3008], ["Mg", "2b", 0, 0.5, 0.5], ["Au", "4g", 0, 0.2651, 0]], "relaxed_in": "r²SCAN", "starting_structure": "a calculated one from the Alexandria database"}, "values": {"mean_charges_e": {"Sr": 1.32, "Mg": 1.06, "Au": -1.85}, "mean_basin_volumes_Å3": {"Sr": 21.2, "Mg": 14.6, "Au": 41.0}}, "ground_state": {"method": "r²SCAN", "program": "our DFT code", "energy_above_hull_meV_per_atom": 38, "magnetic_order": "none"}, "notes_on_the_results": {"notes": ["The remaining notes are on the crystal's structure and ground state.", "Another structure of this formula, one from Alexandria in space group C2/m, lies 14 meV per atom below the crystal."]}, "run_times": {"this_property": ["Our DFT code, r²SCAN single point with Bader charges (5 atoms, 648 k-points): 21 s on 4 vCPUs (Intel Xeon)."]}}